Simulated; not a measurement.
{"formula": "La2Ni2O5", "space_group": "C2/c", "property": "vacancy", "of": {"defect": "O vacancy", "site": ["O", "8f", 0.2317, 0.0364, 0.9752], "charge": 0}, "method": {"name": "r²SCAN+U (U = 2.4 eV on Ni) supercell, relaxed in a fixed cell", "program": "dft"}, "notes": ["It is in an antiferromagnetic supercell of 72 atoms that repeats every 10.4 Å.", "With a U, the energy of elemental O has a shift that is fitted to measured formation enthalpies.", "In the compound the chemical potential of O is at most its element's, and wherever it is lower, the vacancy costs less by as much.", "Only the neutral defect was calculated, though in a crystal with a gap a charged one may cost less.", "An element's sites are numbered in the order in which the structure lists them.", "The remaining notes are on the crystal's structure and ground state.", "In our tests on oxides of divalent Mn or Ni, the gap in r²SCAN with a U was mostly too narrow, by up to 1.8 eV.", "r²SCAN+U can choose the wrong magnetic order, or give one to a crystal that really has none."], "caution": "The crystal's structure or ground state is in some doubt; see the notes after the results.", "values": {"formation_energy_with_its_atom_put_in_its_element_eV": 4.51, "element_as": "O₂'s fitted energy", "change_of_net_moment_muB": 0.0}, "structure": {"cell": {"a": 7.837, "b": 7.805, "c": 7.513, "beta": 94.45}, "sites": [["La", "8f", 0.2483, 0.238, 0.2493], ["Ni", "4a", 0, 0, 0], ["Ni", "4b", 0, 0.5, 0], ["O", "4e", 0, 0.5561, 0.25], ["O", "8f", 0.0316, 0.2329, 0.4563], ["O", "8f", 0.2317, 0.0364, 0.9752]], "relaxed_in": "r²SCAN+U (U = 2.4 eV on Ni)", "starting_structure": "a calculated one from the Materials Project"}, "ground_state": {"method": "r²SCAN+U", "program": "dft", "energy_above_hull_meV_per_atom": 92, "magnetic_order": "antiferromagnetic"}, "notes_on_the_results": {"notes": ["Of the sites that DFT relaxed, the cheapest is O3.", "Relaxing moves the nearest atoms: 2 Ni by 0.15 Å inwards on average.", "The crystal's gap in r²SCAN+U is 2.29 eV, and the vacancy leaves 1.0 electrons in it, about 0.4 eV above the valence band, and 1.0 electrons in it, about 0.9 eV above the valence band. Further filled levels lie up to about 0.2 eV above the valence band.", "Taken as a simple anion's, the vacancy frees two electrons. A U can hold them on single atoms, so relaxations were started with them on chosen atoms, and with none chosen. In the lowest, they go partly to 1 Ni at 1.9 Å from the empty site. The moment within that atom's sphere is 0.7 μB, against 0.1 in the crystal. Of the three starts, one ended in that state. The start on 1 Ni at 1.9 Å and 1 Ni at 4.2 Å ended with them on no single atom with a U, 0.35 eV higher. The start with none chosen ended with them on no single atom with a U, 0.10 eV higher. Other placements may be lower.", "A learned potential (PET-OMat) gave DFT its first guesses, and found no other low minimum by pushing the atoms around this vacancy. Also relaxed: O2, 0.04 eV higher (its largest move is O's 0.21 Å and its highest filled level lies about 1.0 eV above the valence band); O1, 0.22 eV higher (its largest move is O's 0.55 Å and its highest filled level lies about 1.0 eV above the valence band).", "The remaining notes are on the crystal's structure and ground state.", "Another structure of this formula, one from the Materials Project in space group Ima2, lies 15 meV per atom below the crystal."]}, "run_times": {"this_property": ["The learned potential PET-OMat, relaxations of a supercell with a vacancy (71 atoms, 3 defect positions): 62 s on 16 vCPUs (Intel Xeon).", "r²SCAN+U relaxation in a fixed cell, 11 runs (8 k-points, spin-polarised): from 97 s (72 atoms, 4 steps) to 4.2 min (71 atoms, 8 steps) on 16 vCPUs (AMD EPYC), summing to 36 min.", "r²SCAN+U single point (18 atoms, 32 k-points, spin-polarised): 25 s on 4 vCPUs (AMD EPYC).", "r²SCAN+U single point, 3 runs (spin-polarised): from 16 s (18 atoms, 64 k-points) to 3.1 min (71 atoms, 16 k-points) on 16 vCPUs (AMD EPYC), summing to 6.2 min.", "Together these used 11 vCPU-hours.", "Its runs, timed or not, include those on the perfect crystal, but not any shared ones behind its element's energy."]}}